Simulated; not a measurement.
{"formula": "LaFeRhGe2", "space_group": "I-4m2", "property": "magnetic ground state among collinear orders", "method": {"name": "r²SCAN", "program": "our DFT code", "known_error": "On metals of V to Ni other than oxides and halides in our tests, it told rightly whether a magnet has a net moment or is an antiferromagnet in 82 of 96, made strong magnets' net moments 14% too large on average, and gave moments to 13 of 22 that have no magnetic order. Its competing phases and elements may have used any of our builds. Put on one zero, their energies agreed within 0.13 meV per atom in nine of ten, but about one magnetic run in fifty ended in another state."}, "notes": ["The moments are spins alone, and a site's is that within a sphere whose radius is about 0.4 of its atom's shortest bond.", "r²SCAN puts the magnetic metals Cr, Fe and Co too low in energy beside many of their compounds, so one that has been made can seem unstable, most of all where that element is among its competing phases.", "Plain r²SCAN's moments in the antiferromagnetic metals that we tested were about right where the measured ones are large, but 1 to 2 μB too high where those are about 2 μB or less. Plain r²SCAN also gives moments, small or large, to many metals that have no magnetic order."], "caution": "Some of these results are doubtful; see the notes after them.", "values": {"magnetic_order": "antiferromagnetic", "kind_of_order_is_decided_in_this_method": true, "net_moment_μB_per_formula_unit": 0.0, "site_moments_μB": {"Fe": [2.9, -2.9], "Rh": [0.07, -0.07]}, "list_of_orders": [{"order": "the ground state's order (spins opposed in all of the Fe–Fe pairs at 4.25 Å and half at 5.96 Å)", "energy_meV_per_magnetic_atom": -126}, {"order": "spins opposed in half of the Fe–Fe pairs at 4.25 Å and half at 5.96 Å", "energy_meV_per_magnetic_atom": -71}, {"order": "spins opposed in none of the Fe–Fe pairs at 4.25 Å and all at 5.96 Å", "energy_meV_per_magnetic_atom": -7.9}, {"order": "parallel spins", "energy_meV_per_magnetic_atom": 0}]}, "structure": {"cell": {"a": 4.187, "c": 10.605}, "sites": [["La", "2a", 0, 0, 0], ["Fe", "2c", 0, 0.5, 0.25], ["Rh", "2d", 0, 0.5, 0.75], ["Ge", "4e", 0, 0, 0.3732]], "relaxed_in": "r²SCAN", "starting_structure": "a calculated one, made by putting other elements into a structure from the Materials Project or the Crystallography Open Database and relaxing it with the learned potential PET-OMat"}, "ground_state": {"method": "r²SCAN", "program": "our DFT code", "energy_above_hull_meV_per_atom": 60}, "repeats": [{"of": "relaxation and ground state", "report": ["VASP relaxed LaFeRhGe₂ again in r²SCAN, from our DFT code's structure but with its own starting spins, with VASP's own PAW files and energies of the elements. Our DFT code's values are in brackets.", "It has space group I-4m2, with a = 4.185 Å (4.187 Å), c = 10.623 Å (10.605 Å), and no atom shifted by more than 0.003 Å within the cell.", "Formation energy: −0.689 eV per atom (−0.685).", "Volume: 18.60 Å³ per atom (18.59).", "Gap: 0.00 eV (0.00).", "Net moment: 0.00 μB per formula unit (0.00).", "Largest site moment: 2.92 μB (2.90).", "Magnetism: antiferromagnetic, with no net moment. Spins are opposed in all of the Fe–Fe pairs at 4.18 Å and in none at 5.92 Å. The spins form alternating (110) layers, 3.0 Å apart. The moments within atomic spheres, whose radii are about 0.4 of each atom's shortest bond and so grow with it, are Fe ±2.92, Rh ±0.07 μB.", "This is the lowest state found from six collinear starts. On the structure relaxed from parallel spins, rougher runs with fewer k-points give the states these energies in meV per Fe, by the share of Fe–Fe pairs that are opposed: this order (all at 4.20 Å and half at 6.07 Å), −131; half at 4.20 Å and half at 6.07 Å, −74; parallel, 0; none at 4.20 Å and all at 6.07 Å, +6.2. With each relaxed and with the full k-points, this state lies 136 meV per Fe below parallel spins. The list leaves out the state without moments, which lies at +474.", "This order strains the crystal by up to 0.2%, which is averaged out in the structure above."], "run_times": {"this_calculation": ["VASP, r²SCAN single point, 8 runs: from 2.3 min (5 atoms, 75 k-points, spin-polarised, light settings) to 2.1 h (10 atoms, 196 k-points, spin-polarised, light settings) on 4 vCPUs (AMD EPYC), summing to 2.8 h.", "VASP, r²SCAN single point, 4 runs (10 atoms, spin-polarised): from 13 min (200 k-points, light settings) to 2.2 h (288 k-points, light settings) on 16 vCPUs (AMD EPYC), summing to 4.7 h.", "The learned potential PET-OMat, finite-difference Hessian to precondition DFT's relaxation, 3 runs: from 7 s to 10 s (both of those: 5 atoms) on 4 vCPUs, summing to 26 s.", "VASP, r²SCAN relaxation, 2 runs (spin-polarised): 8.7 min (5 atoms, 200 k-points, 3 steps) and 1.8 h (10 atoms, 5×5×5 k-mesh, 5 steps) on 16 vCPUs (AMD EPYC).", "VASP, r²SCAN relaxation (5 atoms, 200 k-points, 6 steps): 15 min on 4 vCPUs (AMD EPYC).", "VASP, r²SCAN single point with band energies (10 atoms, 256 k-points, bands at 127 k-points, spin-polarised): 57 min on 16 vCPUs (AMD EPYC).", "Together these used 135 vCPU-hours."]}}], "notes_on_the_results": {"notes": ["By their coarse meshes of k-points, the list's energies can be several meV off.", "Spins are opposed in all of the Fe–Fe pairs at 4.19 Å and in none at 5.92 Å. The spins form alternating (110) layers, 3.0 Å apart.", "This is the lowest state found from five collinear starts. The list's distances and energies, per Fe, are from rougher runs with fewer k-points, on the structure to which parallel spins first relaxed. With the two compared states relaxed and with the full k-points, this state lies 141 meV per Fe below parallel spins. The list leaves out the state without moments, which lies at +316.", "In its magnetic order, a distortion strains the crystal by up to 0.3%, which is averaged out in the structure that is given."]}}